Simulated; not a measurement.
{"formula": "Y2Cu2O5", "space_group": "Pnma", "property": "vacancy", "of": {"defect": "O vacancy", "site": ["O", "4c", 0.251, 0.25, 0.1174], "charge": 0}, "method": {"name": "r²SCAN supercell, relaxed in a fixed cell", "program": "dft", "known_error": "In 25 pure metals the vacancy's energy was 0.3 eV from the measured one on average and up to 1.1 eV off, and O's in twelve oxides 0.8 eV and up to 1.9; no alloy or metallic compound was checked, and of magnetic compounds only two oxides, whose O vacancies were 0.3 and 0.9 eV too high."}, "notes": ["It is in an antiferromagnetic supercell of 144 atoms that repeats every 12.4 Å.", "In the compound the chemical potential of O is at most its element's, and wherever it is lower, the vacancy costs less by as much.", "Only the neutral defect was calculated, though in a crystal with a gap a charged one may cost less.", "An element's sites are numbered in the order in which the structure lists them.", "The remaining notes are on the crystal's structure and ground state.", "A real form can lie above another if it is made at high pressure or temperature. DFT can also misrank two forms, as r²SCAN puts rutile above anatase, and hcp Co above bcc.", "r²SCAN can choose the wrong magnetic order, or give one to a crystal that really has none."], "caution": "The crystal's structure or ground state is in some doubt; see the notes after the results.", "structure": {"cell": {"a": 6.199, "b": 11.181, "c": 7.133}, "sites": [["Y", "8d", 0.2483, 0.0223, 0.1201], ["Cu", "4c", 0.4096, 0.25, 0.881], ["Cu", "4c", 0.4301, 0.25, 0.3521], ["O", "4c", 0.251, 0.25, 0.1174], ["O", "8d", 0.0683, 0.5874, 0.3568], ["O", "8d", 0.0983, 0.588, 0.8882]], "relaxed_in": "r²SCAN", "starting_structure": "a measured one from the Crystallography Open Database"}, "values": {"formation_energy_with_its_atom_put_in_its_element_eV": 1.64, "the_same_with_no_atom_moved_eV": 2.21, "element_as": "O₂ molecules", "change_of_net_moment_muB": 2.0}, "ground_state": {"method": "r²SCAN", "program": "dft", "energy_above_hull_meV_per_atom": 47, "magnetic_order": "antiferromagnetic"}, "notes_on_the_results": {"notes": ["Of the sites that DFT relaxed, the cheapest is O1.", "Relaxing moves the nearest atoms: 3 Cu by 0.13 to 0.24 Å outwards.", "The crystal's gap in r²SCAN is 0.76 eV, and the vacancy leaves 1.0 electrons in it, about 0.3 eV above the valence band. Its empty levels lie down to about 0.1 eV under the conduction band, and further filled levels lie up to about 0.1 eV above the valence band.", "A learned potential (PET-OMat) gave DFT its first guess, and found no other low minimum by pushing the atoms around this vacancy. Further sites were relaxed only with that potential, which puts O3, another O3, O2 and another O2 higher, though it can misrank them.", "The remaining notes are on the crystal's structure and ground state.", "Another structure of this formula, a measured one (COD 1539599) in space group Pna2_1, lies 16 meV per atom below the crystal.", "Without a U, the gap in r²SCAN of a compound with moments on an open d shell can be several times too narrow."]}, "run_times": {"this_property": ["Choice of a supercell: 1 s on 16 vCPUs (AMD EPYC).", "The learned potential PET-OMat, relaxations of a supercell with a vacancy (143 atoms, 5 defect positions): 94 s on 16 vCPUs (AMD EPYC).", "r²SCAN relaxation in a fixed cell, 2 runs (6 k-points, spin-polarised): 4.0 min (144 atoms, 5 steps) and 5.0 min (143 atoms, 6 steps) on 16 vCPUs (AMD EPYC).", "r²SCAN single point, 4 runs (spin-polarised): from 24 s (72 atoms, 12 k-points) to 11 min (143 atoms, 3×3×3 k-mesh) on 16 vCPUs (AMD EPYC), summing to 15 min.", "Together these used 6.8 vCPU-hours.", "Its runs, timed or not, include those on the perfect crystal, but not any shared ones behind its element's energy."]}}